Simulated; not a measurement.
{"conductor": "MoSi2 (C11b)", "space_group": "I4/mmm (139)", "shape": "a free-standing wire along [110]", "atoms_in_the_bare_cut's_repeat": "Mo6Si12", "nominal_diameter_nm_at_r²SCAN's_lattice": 0.82, "series": ["The wires of MoSi2 (C11b) along [110]", "Conductors' bare wires of about 0.8 nm in diameter"], "about": "The ballistic conductance counts the channels that are open along the current, with the atoms at rest. It's the most that this perfect periodic structure could pass, with ideal contacts, and isn't a resistivity: a real line conducts far less once it's longer than a mean free path, and roughness can scatter its surface's states most.", "method": "Plane-wave PAW DFT in VASP, in r²SCAN, PBEsol, RPBE and PBEsol+SOC, at 450 eV, with the datasets Si and Mo_pv, about 11 Å of vacuum and no dipole correction. The structure is r²SCAN's, and in PBEsol and RPBE it's scaled evenly to that method's own bulk volume, without being relaxed again. PBEsol+SOC adds spin–orbit coupling to PBEsol's converged potential, without further self-consistency. The self-consistent run, which gives the work function, has a Gaussian smearing of 0.06 eV, and k-points that span 60 Å or more. In its fixed potential we took the bands and their slopes at 54 k-points in r²SCAN, on a mesh that is 3 times as fine near the Fermi level. Our own script then continued each level linearly across its cell of that mesh, found the chemical potential at 300 K, and averaged the number of open channels over the electrons' energies. The bulk's values are calculated likewise, along the same direction. The nominal diameter and cross-section are those of a cylinder that holds the conductor's atoms at the bulk's mean volume for an atom. The excess energy is at 0 K, over as much of the bulk crystal as its atoms make. 1 fΩ m² is 10⁻¹⁵ Ω m², and one quantum is 77.5 µS.", "structure_found_by": "Of the round cuts of about this diameter through the crystal, we took the one that breaks the fewest bonds for its girth and keeps near the formula, by a count of bonds and not by DFT. It keeps r²SCAN's bulk lattice along its axis, in the shortest repeat. PBEsol relaxed all its atoms, both as cut and from a shaken start with no symmetry. The shaken one ended no lower, to within 7 meV, so r²SCAN then relaxed the other. Longer repeats and other packings weren't searched, so it needn't be the lowest form, and a real wire might reconstruct or break up. r²SCAN's relaxation has 0.1 eV of smearing, and k-points that span 40 Å or more. With those it also tried a start with parallel moments and one with mixed signs. The cell is 0.008 eV lower with moments, so it was relaxed again with them, and the other methods start from those. Each method's final run also started from larger moments, whose state is taken, with no further relaxation, if it's over 3 meV lower. r²SCAN was also searched again with its final run's settings, from parallel and mixed moments, and the lowest settled state is taken if it's over 3 meV lower, in that method alone and with no further relaxation. Another magnetic order may be lower still.", "tests": "Our sums gave free electrons' exact conductance within 1% in one, two and three dimensions, but they can miscount at a node or a small gap, usually upwards, unless the mesh there is very fine. Several metals' bulk conductances are within about 1% of those that a second code, our DFT code, gave by another method, and CoSi's and CuAl2's within 3%. A finer mesh moved most tested bulks' by at most about 1%. In six wires, of Cu, Ru, Mo, NiAl, CoSi and NbAs, a cutoff of 600 eV, 5 Å more vacuum or denser k-points in the self-consistent run moved r²SCAN's conductance by at most 1.3%, its excess energy by 0.2% and its work function by 0.09 eV (2%). Two other settings matter more. ", "lab_check": "The conductance hasn't been checked against measurements. The work functions missed our check, on 24 clean faces of ten elements, in films of 1.5 nm or more, against Derry, Kern and Worth's recommended values (as arXiv:1902.07811 quotes them). On average r²SCAN's were 0.28 eV (5.9%) off, PBEsol's 0.20 eV (4.2%) and RPBE's 0.41 eV (8.7%), mostly too low, where our mark was 5%. Their changes between faces were 38 to 43% off, against a mark of 35%, though about 89% had the right sign.", "doubts": ["Some of these results are doubtful; see the notes after them."], "results": {"r²SCAN": {"ballistic_conductance_along": {"[110]": {"in_quanta_of_2e2_over_h": 4.37, "per_area_of_the_cross_section_per_fOhm_m2": 0.637, "the_bulk's_per_fOhm_m2": 0.113, "over_the_bulk's": 5.66, "quanta_with_the_chemical_potential_shifted_by_eV": {"-0.2": 4.03, "-0.1": 4.7, "+0.1": 4.46, "+0.2": 3.78}, "percent_in_the_up_spin": 53, "conductivity_over_the_bulk's_if_all_states_had_one_lifetime": 4.86}}, "density_of_states_at_the_chemical_potential_per_eV_and_atom_of_the_conductor": 0.461, "the_bulk's_density_of_states": 0.0679, "work_function_eV": 4.7, "excess_energy_eV_per_atom": 0.865, "excess_energy_per_nominal_surface_J_m2": 2.13, "moments_in_the_atoms'_spheres_muB": {"least": 0.0, "most": 0.3, "sum": 1.04}}, "PBEsol": {"lengths_scaled_by": 0.9975, "ballistic_conductance_along": {"[110]": {"in_quanta_of_2e2_over_h": 5.91, "per_area_of_the_cross_section_per_fOhm_m2": 0.866, "the_bulk's_per_fOhm_m2": 0.122, "over_the_bulk's": 7.12, "quanta_with_the_chemical_potential_shifted_by_eV": {"-0.2": 3.04, "-0.1": 5.1, "+0.1": 4.54, "+0.2": 3.19}, "conductivity_over_the_bulk's_if_all_states_had_one_lifetime": 4.94}}, "density_of_states_at_the_chemical_potential_per_eV_and_atom_of_the_conductor": 0.658, "the_bulk's_density_of_states": 0.0801, "work_function_eV": 4.7, "excess_energy_eV_per_atom": 0.957, "excess_energy_per_nominal_surface_J_m2": 2.37, "moments_in_the_atoms'_spheres_muB": "none"}, "RPBE": {"lengths_scaled_by": 1.0085, "ballistic_conductance_along": {"[110]": {"in_quanta_of_2e2_over_h": 5.88, "per_area_of_the_cross_section_per_fOhm_m2": 0.843, "the_bulk's_per_fOhm_m2": 0.116, "over_the_bulk's": 7.28, "quanta_with_the_chemical_potential_shifted_by_eV": {"-0.2": 3.12, "-0.1": 5.06, "+0.1": 4.38, "+0.2": 3.19}, "conductivity_over_the_bulk's_if_all_states_had_one_lifetime": 5.25}}, "density_of_states_at_the_chemical_potential_per_eV_and_atom_of_the_conductor": 0.682, "the_bulk's_density_of_states": 0.0802, "work_function_eV": 4.56, "excess_energy_eV_per_atom": 0.765, "excess_energy_per_nominal_surface_J_m2": 1.85, "moments_in_the_atoms'_spheres_muB": "none"}, "PBEsol+SOC": {"lengths_scaled_by": 0.9975, "ballistic_conductance_along": {"[110]": {"in_quanta_of_2e2_over_h": 4.97, "per_area_of_the_cross_section_per_fOhm_m2": 0.729, "the_bulk's_per_fOhm_m2": 0.121, "over_the_bulk's": 6.02, "quanta_with_the_chemical_potential_shifted_by_eV": {"-0.2": 3.05, "-0.1": 4.87, "+0.1": 4.19, "+0.2": 3.18}, "conductivity_over_the_bulk's_if_all_states_had_one_lifetime": 3.9}}, "density_of_states_at_the_chemical_potential_per_eV_and_atom_of_the_conductor": 0.629, "the_bulk's_density_of_states": 0.08}}, "agreement_on_the_conductance_per_area": {"[110]": {"range_across_methods_as_percent_of_their_mean": 30, "it_is": "above the bulk's in every method"}}, "inside_the_wire": {"about": "In r²SCAN. The shares of the conductance along [110] weigh each state by its projections on the atoms' spheres, which favour d orbitals.", "a_bond_joins_atoms_of_the_ideal_cut_within_A": 3.13, "percent_of_the_bulk's_bonds_lost": 31, "mean_change_in_a_bond's_length_percent": -1.9, "widest_distance_across_between_nuclei_A": 7.8, "percent_of_atoms_that_lost_a_bond": 89, "percent_of_the_conductance_on_those": 99}, "structure_in_r²SCAN": {"repeat_A": [[4.5302, 0.0, 0.0]], "currents'_directions": {"[110]": [1.0, 0.0, 0.0]}, "atoms_A": [["Si", 2.265, 4.725, 7.561], ["Si", 0.0, 4.725, 8.807], ["Mo", 0.0, 4.725, 6.279], ["Mo", 2.265, 4.725, 10.089], ["Si", 0.0, 6.988, 7.623], ["Si", 0.0, 2.462, 7.622], ["Si", 2.265, 6.988, 8.745], ["Si", 2.265, 2.462, 8.745], ["Mo", 2.265, 6.848, 6.219], ["Mo", 2.265, 2.603, 6.219], ["Si", 2.265, 4.725, 5.037], ["Mo", 0.0, 6.847, 10.149], ["Mo", 0.0, 2.602, 10.149], ["Si", 0.0, 4.725, 11.331], ["Si", 0.0, 7.396, 5.349], ["Si", 0.0, 2.055, 5.349], ["Si", 2.265, 7.395, 11.019], ["Si", 2.265, 2.055, 11.019]], "their_moments_muB": [0.0, 0.0, 0.24, 0.24, 0.0, 0.0, 0.0, 0.0, 0.09, 0.09, 0.0, 0.09, 0.09, 0.0, 0.0, 0.0, 0.0, 0.0]}, "notes_on_the_results": {"doubts": ["It has moments in r²SCAN, unlike the bulk in these runs. r²SCAN tends to overestimate a metal's moments, so they may be too large or spurious.", "The methods differ by over half on the largest moment, which is part of their spread.", "Its moments gain only 8 meV, on few k-points, and weren't checked on denser ones, which removed some such gains in other wires."]}, "run_times": ["r²SCAN relaxation of a bulk crystal, in VASP, 2 runs (3 atoms): 66 to 120 s each on 16 vCPUs (AMD EPYC).", "r²SCAN bands of a bulk crystal, in VASP (3 atoms): 1,870 s on 32 vCPUs (AMD EPYC).", "PBEsol relaxation of a bulk crystal, in VASP, 2 runs (3 atoms): 22 to 82 s each on 16 vCPUs (AMD EPYC).", "PBEsol bands of a bulk crystal, in VASP (3 atoms): 636 s on 32 vCPUs (AMD EPYC).", "RPBE relaxation of a bulk crystal, in VASP, 2 runs (3 atoms): 21 to 88 s each on 16 vCPUs (AMD EPYC).", "RPBE bands of a bulk crystal, in VASP (3 atoms): 575 s on 32 vCPUs (AMD EPYC).", "PBEsol bands with spin–orbit coupling of a bulk crystal, in VASP (3 atoms): 6,465 s on 32 vCPUs (AMD EPYC).", "PBEsol relaxation of a wire, in VASP, 2 runs (18 atoms): 176 to 267 s each on 32 vCPUs (AMD EPYC, Intel Xeon).", "r²SCAN relaxation of a wire, in VASP, 2 runs (18 atoms): 205 to 308 s each on 32 vCPUs (AMD EPYC).", "r²SCAN single point of a wire, in VASP, 5 runs (18 atoms): 247 to 424 s each on 32 vCPUs (AMD EPYC, Intel Xeon).", "r²SCAN bands of a wire, in VASP (18 atoms): 1,531 s on 32 vCPUs (AMD EPYC).", "r²SCAN single point of a bulk crystal, in VASP (3 atoms): 196 s on 16 vCPUs (AMD EPYC).", "PBEsol bands of a wire, in VASP (18 atoms): 601 s on 32 vCPUs (Intel Xeon).", "PBEsol single point of a wire, in VASP (18 atoms): 479 s on 32 vCPUs (AMD EPYC).", "PBEsol single point of a bulk crystal, in VASP (3 atoms): 104 s on 16 vCPUs (AMD EPYC).", "RPBE bands of a wire, in VASP (18 atoms): 1,021 s on 32 vCPUs (AMD EPYC).", "RPBE single point of a wire, in VASP (18 atoms): 159 s on 32 vCPUs (Intel Xeon).", "RPBE single point of a bulk crystal, in VASP (3 atoms): 334 s on 16 vCPUs (AMD EPYC).", "PBEsol bands with spin–orbit coupling of a wire, in VASP (18 atoms): 1,872 s on 32 vCPUs (AMD EPYC)."]}